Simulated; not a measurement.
{"formula": "Ba3MgSb2O9", "space_group": "P6_3/mmc", "property": "the electronic and static permittivities, Born charges and optical vibrations at Γ", "method": {"name": "the dielectric response, starting from the crystal as relaxed in PBE0", "program": "our DFT code", "run_in": "PBE0", "by_quantity": ["birefringence: PBE0, of the electrons alone, at long wavelengths; in size", "refractive index: PBE0, of the electrons alone, at long wavelengths"], "in_general": "Perturbation theory gives the electronic permittivity and, except in most magnets, the Born charges. Where it can't take the ground state's functional, another stands in. Harmonic vibrations give the ions' part. Against measurements, r²SCAN's electronic permittivity was typically 5% off (HSE06's 2%), at worst 31% high or 66% low, and the top frequency 3%. Across 120 crystals, r²SCAN's static permittivity was typically 4% off below 20, and 21% above. Our DFT code gives the electrons' response and force constants. A repeat uses VASP. Our own scripts take slopes where runs give only forces or Berry phases, impose symmetry and sum rules, find the modes, and apply Gonze and Lee's formulas.", "caveats": ["Our DFT code calculated the response to a field and the vibrations at Γ by perturbation theory in PBE0, for the relaxed crystal. The force constants come from a coarser k-mesh than usual, and are corrected by the change that r²SCAN shows between the two. The field's k-mesh was a little too coarse. So the response is corrected by two thirds of the change that r²SCAN shows from that mesh to a converged one, since HSE06's electronic permittivity changed by about that share in our tests.", "Those differ slightly, which adds to the error of any difference between the runs, and can by itself fail a check."]}, "structure": {"cell": {"a": 5.85, "c": 14.447}, "sites": [["Ba", "2b", 0, 0, 0.25], ["Ba", "4f", "1/3", "2/3", 0.0884], ["Mg", "2a", 0, 0, 0], ["Sb", "4f", "1/3", "2/3", 0.6515], ["O", "6h", 0.5192, 0.0384, 0.25], ["O", "12k", 0.1697, 0.3394, 0.5841]], "relaxed_in": "PBE0", "starting_structure": "a measured one from the Crystallography Open Database"}, "values": {"electronic_permittivity": 3.54, "static_permittivity": 18.8, "refractive_index": 1.882, "birefringence": 0.029, "lowest_optical_vibration_at_Γ_in_cm⁻¹": 48, "highest_vibration_at_Γ_without_the_longitudinal_shift_in_cm⁻¹": 782, "highest_vibration_at_Γ_with_the_longitudinal_shift_in_cm⁻¹": 782}, "notes_on_the_results": {"notes": ["Our DFT code calculated the response to a field and the vibrations at Γ by perturbation theory in PBE0, for the relaxed crystal. The force constants come from a coarser k-mesh than usual, and are corrected by the change that r²SCAN shows between the two. The field's k-mesh was a little too coarse. So the response is corrected by two thirds of the change that r²SCAN shows from that mesh to a converged one, since HSE06's electronic permittivity changed by about that share in our tests. Uncorrected, its mean is 3.53.", "Electronic permittivity ε∞, with the ions held: 3.51 in the plane of a and b and 3.62 along c, with a mean of 3.54. Well below the gap and above the vibrations, the mean gives a refractive index of 1.882, and the birefringence is 0.029, with the higher index for a field along c.", "Born charges in e, as means over directions: Ba1 +2.70, Ba2 +2.81, Mg +2.56, Sb +4.06 (principal values +3.76, +3.76 and +4.66), O1 −2.08 (principal values −2.38, −2.12 and −1.73), O2 −2.13 (principal values −2.60, −1.90 and −1.89).", "Static permittivity, with the ions free and the cell held: 17.2 in the plane of a and b and 22.0 along c, with a mean of 18.8. Of the 15.3 that the ions add to the mean, 5.37 comes from the vibration at 117 cm⁻¹ (kinetic energy 54% Ba, 23% O and 22% Sb), 4.03 from that at 93 cm⁻¹ (50% Ba, 28% Sb and 21% O) and 1.70 from that at 298 cm⁻¹ (50% O, 36% Mg and 13% Sb). The lowest vibration that adds 0.1 or more is at 91 cm⁻¹ (97% Ba), and adds 0.11. The polar vibrations' mean frequency, weighted by what each adds and taken over inverse squares, is 122 cm⁻¹.", "Optical vibrations at Γ, without the longitudinal shift, run from 48 to 782 cm⁻¹, and number 87. The lowest one's kinetic energy is 57% O, 23% Sb and 20% Ba, and the highest one's 95% O. With the field that a long polar wave brings, the polar vibrations reach 760 cm⁻¹ at most, so the highest frequency is still the 782 of one that isn't polar."]}, "run_times": {"this_calculation": ["Our DFT code, PBE0 DFPT Γ-point phonons with their ground state (30 atoms, 18 k-points): 19 min on 32 vCPUs (AMD EPYC).", "Our DFT code, r²SCAN DFPT Γ-point phonons with their ground state, 2 runs (30 atoms): 85 s (18 k-points) and 3.0 min (32 k-points) on 16 vCPUs (Intel Xeon).", "Our DFT code, PBE0 single point (30 atoms, 9 k-points): 15 s on 16 vCPUs (AMD EPYC).", "Our DFT code, PBE0 DFPT permittivity and Born charges with their ground state (30 atoms, 9 k-points): 3.1 min on 16 vCPUs (AMD EPYC).", "Our DFT code, r²SCAN DFPT permittivity and Born charges with their ground state (30 atoms, 9 k-points): 65 s on 16 vCPUs (Intel Xeon).", "Our DFT code, r²SCAN DFPT permittivity and Born charges with their ground state (30 atoms, 32 k-points, 32-point k-mesh for the density and further k-points of its own for the field's response): 24 s on 16 vCPUs (AMD EPYC).", "Together these used 13 vCPU-hours."]}}